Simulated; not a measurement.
{"formula": "AgBiO2", "space_group": "P2_1/m", "property": "Seebeck coefficient against doping and temperature", "of": {"carriers": "electrons"}, "method": {"name": "Boltzmann equation at a constant relaxation time, on HSE06's bands with spin–orbit coupling, as our own script fitted them to its levels and r²SCAN's", "program": "The DFT code and BoltzTraP2 26.3.1", "known_error": "In our only tests with gaps over 1 eV in r²SCAN, on three oxides and TiCoSb, whose gaps reach 2.2 eV, it fell short of all 14 measured coefficients, typically by a third."}, "notes": ["BoltzTraP2 interpolated the bands from 393 k-points that symmetry leaves distinct, and misses further points near the edges by about 1 meV.", "Each mass is that of one parabolic band with as many electrons and the same conductivity or Seebeck coefficient.", "The values without an axis are for grains of all orientations side by side. In so low a symmetry the axes are the conductivity's principal ones, which are found anew at each doping and temperature.", "While one sign of carrier conducts, the coefficient depends on how the relaxation time changes with energy, and not on its length. The second set of values has scattering in proportion to the density of states, which in doped crystals missed measurements by more, nearly always falling short, and sometimes had the wrong sign.", "Doping only moves the Fermi level in the static crystal's bands, which is crude at 10²¹ per cm³. Phonon drag and polarons are left out, and whether the crystal can be so doped or so heated isn't calculated.", "The remaining notes are on the crystal's structure and ground state.", "r²SCAN+rVV10 puts Cu's and Ag's filled d levels too high, so such a compound's gap is typically 0.8 to 1.5 eV too narrow, and can close."], "caution": "Some of these results are doubtful; see the notes after them.", "values": {"net_doping_per_cm3": [1e+18, 1e+19, 1e+20, 1e+21], "seebeck_coefficient_microvolt_per_K": {"300 K": [-403, -212, -68, null], "600 K": [-494, -299, -126, null], "900 K": [-553, -356, -175, -85]}, "seebeck_coefficient_with_scattering_by_density_of_states_microvolt_per_K": {"300 K": [-352, -168, -41, null], "600 K": [-442, -248, -82, null], "900 K": [-492, -296, -115, -2]}, "seebeck_coefficient_by_axis_microvolt_per_K": {"best conducting": {"300 K": [-402, -212, -68, null], "600 K": [-493, -298, -126, null], "900 K": [-553, -356, -176, -92]}, "second": {"300 K": [-404, -214, -70, null], "600 K": [-497, -302, -129, null], "900 K": [-557, -361, -180, -89]}, "third": {"300 K": [-402, -211, -67, null], "600 K": [-492, -296, -122, null], "900 K": [-547, -351, -167, -63]}}, "conductivity_over_relaxation_time_1e18_per_ohm_m_s": {"300 K": [0.056, 0.55, 5.2, null], "600 K": [0.053, 0.53, 5.0, null], "900 K": [0.05, 0.5, 4.7, 37]}, "conductivity_over_relaxation_time_by_axis_1e18_per_ohm_m_s": {"best conducting": {"300 K": [0.065, 0.65, 6.0, null], "600 K": [0.062, 0.61, 5.8, null], "900 K": [0.058, 0.58, 5.5, 46]}, "second": {"300 K": [0.054, 0.54, 5.1, null], "600 K": [0.052, 0.52, 5.0, null], "900 K": [0.05, 0.5, 4.8, 41]}, "third": {"300 K": [0.048, 0.48, 4.4, null], "600 K": [0.045, 0.45, 4.2, null], "900 K": [0.042, 0.42, 3.9, 24]}}, "fermi_level_above_the_conduction_band_bottom_eV": {"300 K": [-0.06, 0.01, 0.15, null], "600 K": [-0.17, -0.04, 0.13, null], "900 K": [-0.3, -0.12, 0.1, 0.5]}, "conductivity_mass_in_electron_masses": {"300 K": [0.51, 0.51, 0.55, null], "600 K": [0.53, 0.54, 0.57, null], "900 K": [0.56, 0.57, 0.59, 0.76]}, "seebeck_mass_in_electron_masses": {"300 K": [0.49, 0.5, 0.51, null], "600 K": [0.5, 0.5, 0.52, null], "900 K": [0.53, 0.53, 0.55, 0.99]}, "highest_power_factor_over_relaxation_time_1e10_W_per_m_K2_s": {"300 K": 3.6, "600 K": 13, "900 K": 27}, "doping_at_that_power_factor_per_cm3": {"300 K": 8e+20, "600 K": 9e+20, "900 K": 1e+21}, "seebeck_coefficient_at_that_power_factor_microvolt_per_K": {"300 K": -33, "600 K": -62, "900 K": -85}, "with_a_coefficient_of_at_least_100_microvolt_per_K": {"highest_power_factor_over_relaxation_time_1e10_W_per_m_K2_s": {"300 K": 2.9, "600 K": 7.9, "900 K": 19}, "doping_at_that_power_factor_per_cm3": {"300 K": 3e+19, "600 K": 9e+19, "900 K": 5e+20}, "seebeck_coefficient_at_that_power_factor_microvolt_per_K": {"300 K": -132, "600 K": -133, "900 K": -101}}, "gap_of_these_bands_eV": 2.15}, "structure": {"cell": {"a": 6.559, "b": 3.518, "c": 6.711, "beta": 116.16}, "sites": [["Ag", "2e", 0.0282, 0.25, 0.1793], ["Bi", "2e", 0.4337, 0.25, 0.7368], ["O", "2e", 0.3775, 0.25, 0.3051], ["O", "2e", 0.6827, 0.25, 0.0783]], "relaxed_in": "r²SCAN+rVV10", "starting_structure": "a calculated one from the Materials Project"}, "ground_state": {"method": "r²SCAN+rVV10", "program": "dft", "energy_above_hull_meV_per_atom": 26, "magnetic_order": "none"}, "notes_on_the_results": {"notes": ["The bands are r²SCAN's, corrected by a fit to HSE06's own levels at 45 k-points. Near the edges the fit misses a point that is left out of it by about 4 meV, on average.", "The bands have a gap of 2.15 eV, against a gap of 1.44 eV in r²SCAN with spin–orbit coupling.", "Within 0.3 eV of their bottom, the conduction bands have minima at the zone-boundary point k = (0.5, 0, 0) (one valley). Here k is in the reciprocal axes of the conventional cell. Valleys with a barrier of under 15 meV between them count as one.", "A null Seebeck coefficient at one doping is where the Fermi level would lie over 0.5 eV beyond the gap, which wasn't calculated.", "The highest power factor is sought among the dopings of 10¹⁷ to 10²¹ per cm³ that give the coefficient the carriers' own sign, and leave the Fermi level within 0.5 eV of the gap. At 300, 600 and 900 K it is still rising at one of those limits. At 300, 600 and 900 K its coefficient is under 100 μV/K in size, so the carriers' own conduction of heat would leave a poor thermoelectric.", "The remaining notes are on the crystal's structure and ground state.", "Learned potentials relaxed some other structures of this formula and put them higher, and DFT didn't calculate them, so one may still be lower."]}, "run_times": {"this_property": ["r²SCAN single point, 2 runs (8 atoms): 10 s (64 k-points) and 13 s (288 k-points) on 4 vCPUs (AMD EPYC).", "r²SCAN single point with band energies, 4 runs (8 atoms, 64 k-points): from 7 s (bands at 11 k-points) to 14 s (bands at 138 k-points) on 4 vCPUs (AMD EPYC), summing to 41 s.", "r²SCAN+SOC single point with band energies, 6 runs (8 atoms, 64 k-points): from 7 s (bands at 47 k-points) to 46 s (bands at 91 k-points) on 16 vCPUs, summing to 2.7 min.", "Gaussian-process model of a hybrid's correction to the bands, 3 runs: 1 s each on 4 vCPUs (AMD EPYC), summing to 3 s.", "HSE06+SOC single point with band energies, 2 runs (8 atoms, 45 k-points, light settings): 92 s (bands at 18 k-points) and 1.7 min (bands at 12 k-points) on 16 vCPUs (Intel Xeon).", "BoltzTraP2, band interpolation and Boltzmann transport (8 atoms, 6 bands, 393 irreducible k-points): 5 s on 4 vCPUs (AMD EPYC).", "BoltzTraP2, band interpolation and search for valleys (8 atoms, 6 bands, 393 irreducible k-points): 4 s on 4 vCPUs (AMD EPYC).", "Together these used 99 vCPU-minutes."]}}